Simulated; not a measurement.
{"formula": "U2W3Si4", "space_group": "P2_1/c", "property": "plasma frequency and Fermi velocity", "method": {"name": "r²SCAN", "program": "The DFT code and BoltzTraP2 26.3.1", "known_error": "In our tests on 28 metals, its plasma frequencies missed the measured ones by 13% in the median and were mostly too high, most of all in the magnets Fe and FeSn, at 1.7 and 2.6 times the measured."}, "notes": ["BoltzTraP2 interpolated the bands from 1469 irreducible k-points. The sums over the Fermi surface are at 300 K, without spin–orbit coupling. The plasma frequency is Drude's, unscreened. All electrons are taken to have one mean free path λ, which isn't calculated. Correlations that make electrons heavier are left out.", "In reality an actinide's 5f bands are much changed by spin–orbit coupling and by correlation, which are left out, so these figures are only a rough guide wherever those bands reach the Fermi level.", "These are the figures of the magnetic order that is given, and can change much with that order.", "The remaining notes are on the crystal's structure and ground state.", "A partly filled 5f shell has several states in r²SCAN, and a calculation can end in one that is up to 0.1 eV per atom above the lowest, with another gap and another ranking of the magnetic orders. In our tests, r²SCAN's volumes for metals with moments on uranium ran from 4% too small to 7% too large.", "DFT can miss strong correlation in the 5f bands of uranium, so the real states at the Fermi level may be quite different.", "r²SCAN can give a metal moments that are too large, or that the real one lacks, and can choose the wrong order."], "caution": "The crystal's structure or ground state is in some doubt; see the notes after the results.", "values": {"plasma_frequency_eV": 2.01, "rms_fermi_velocity_1e5_m_per_s": 1.98, "resistivity_times_mean_free_path_1e-16_ohm_m2": 27.2, "lowest_plasma_frequency_eV": 1.86, "highest_plasma_frequency_eV": 2.21, "resistivity_times_mean_free_path_along_best_axis_1e-16_ohm_m2": 24.6, "resistivity_times_mean_free_path_along_worst_axis_1e-16_ohm_m2": 30.3, "spin_polarisation_of_current_percent": -27}, "structure": {"cell": {"a": 6.877, "b": 6.907, "c": 6.733, "beta": 109.44}, "sites": [["U", "4e", 0.3121, 0.1656, 0.4418], ["W", "2a", 0, 0, 0], ["W", "4e", 0.2547, 0.6633, 0.2469], ["Si", "4e", 0.0024, 0.633, 0.869], ["Si", "4e", 0.4094, 0.5434, 0.6291]], "relaxed_in": "r²SCAN", "starting_structure": "a calculated one from the Materials Project"}, "ground_state": {"method": "r²SCAN", "program": "dft", "energy_above_hull_meV_per_atom": 0, "magnetic_order": "ferromagnetic"}, "notes_on_the_results": {"notes": ["The plasma frequency is 2.21 eV at 5° from c, 1.95 along b and 1.86 at 5° from the normal to the bc plane, with a root mean square of 2.01.", "The resistivity times λ is 24.6 × 10⁻¹⁶ Ω m² at 7° from c, 27.3 along b and 30.3 at 7° from the normal to the bc plane, with a harmonic mean of 27.2.", "The mean plasma frequency is 1.21 eV for the majority spin and 1.60 eV for the minority spin, which add in squares. In these sums the two spins have 0.43 and 0.23 states per eV and atom, with root-mean-square velocities of 1.49 and 2.65 × 10⁵ m/s. With one relaxation time, the current's spin polarisation is 27%, in favour of the minority spin.", "The remaining notes are on the crystal's structure and ground state.", "The ground state's moments on uranium are the spins alone, without the orbital moments that spin–orbit coupling brings. The real moments on uranium, and their order, may be quite different, and in many such metals they vanish."]}, "run_times": {"this_property": ["r²SCAN single point with band energies, 11 runs (18 atoms, 320 k-points, spin-polarised): from 2.8 min (bands at 75 k-points) to 4.2 min (bands at 367 k-points) on 16 vCPUs (AMD EPYC), summing to 41 min.", "BoltzTraP2, band interpolation and Boltzmann transport, 4 runs (18 atoms, 21 bands): from 5 s (200 irreducible k-points) to 15 s (1,469 irreducible k-points) on 4 vCPUs (Intel Xeon), summing to 38 s.", "Together these used 11 vCPU-hours."]}}